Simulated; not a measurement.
{"fragment": "SiC", "formula": "SiC", "face": "NiSi₂(111)", "about": "Part of a survey of atoms and small clusters of C, B, Si and P, some with N or O, which a precursor or co-reactant might leave in the thermal atomic layer deposition of NiSi2 on itself. The slab was cut from the crystal at rev-vdW-DF2's lattice (a = 5.437 Å), and is 10.9 Å thick, with its lowest 50% of atoms held and Si outermost. In rev-vdW-DF2 it had the lowest surface energy of 18 endings of 9 low-index faces that aren't polar, each in its smallest cell, at chemical potentials midway between those of the film's equilibria with its two neighbouring solids. In rev-vdW-DF2's tests of this slab with Cl, CO and an adatom, a finer k-mesh than the energies' moved an energy of adsorption by up to 0.02 eV (2.5%), a wider cell (where the site was the same) by 0.009 eV (1.1%), and more held layers by 0.01 eV (1.2%), where the percentages are of those energies' mean size.", "method": "Plane-wave PAW DFT. rev-vdW-DF2 made the structures and vibrations, from starts that learned potentials proposed, and r²SCAN+rVV10, optB88-vdW and RPBE are single points on those structures. optB88-vdW is close kin to rev-vdW-DF2, so their agreement shows little, and RPBE has no dispersion, so it binds large fragments too weakly. A star marks what is adsorbed. Each fragment is alone in its cell on a clean face, where a film that grows is crowded and rough. Energies are electronic, with no zero-point energy unless they say so. The slab is Ni36Si72, with its lowest 54 atoms held, in a cell of 1.15 nm² by 25 Å, with a dipole correction. Its k-mesh is 2×2 shifted for structures and 3×3 shifted for energies, which are extrapolated from a Gaussian smearing of 0.2 eV. Each energy had a search for lower electronic states. rev-vdW-DF2's also tested for a magnet, and the other methods have spin only where it found one. Free molecules and solids were relaxed in rev-vdW-DF2 too, in cells and meshes of their own, and each method has one cutoff for them and the slab. Atoms count as bonded within 1.22 times the sum of their covalent radii plus 0.1 Å, and hollows of different stacking aren't told apart. Wavenumbers are with the slab held still, so by the reduced mass the stretch of a bond to one of its atoms is too low, by up to about half where that atom is much the lighter.", "search": "The learned potential PET-MAD relaxed 40 starts, which were made by docking it at random sites. It then tried 16 changes to the lowest. Another learned potential relaxed 48 more starts. DFT relaxed 2 of the proposed structures.", "known_errors": ["Against 9 binding energies of H, O and small molecules on Ru, Rh and Ir, derived from measurements, the mean absolute error was 0.33 eV (29% of the mean size) in rev-vdW-DF2, 0.49 (43%) in r²SCAN+rVV10, 0.33 (29%) in optB88-vdW and 0.29 (25%) in RPBE. In rev-vdW-DF2, all of them were too strong. RPBE's error is mostly that of NH₃ and two alkanes, which it binds too weakly or not at all. In rev-vdW-DF2, 7 differences between them of over 0.2 eV (0.61 on average) were 25% off, and 100% had the right sign. So rev-vdW-DF2 missed our pass mark (0.2 eV and 25%, with differences under 50% off and 85% right in sign). Trends between faces are barely tested. No measured case had a halogen, a precursor or a large ligand, or was on Mo or a compound.", "No measured case had B, Si, P, a bare cluster or a C–C scission, and the error in an energy of formation grows with each atom.", "A random 75 early fragments were searched again, about three times as hard and from another seed. In rev-vdW-DF2 that found a state over 0.1 eV lower (3% of a mean formation energy) in 6 of them, by at most 0.8 eV. The larger ones among them had had about 50 to 65 starts on PET-MAD, where later ones have 112."], "formation_energy_eV": {"reaction": "CH4(g) + SiH4(g) → SiC* + 4 H2(g)", "rev-vdW-DF2": 2.84, "r²SCAN+rVV10": 3.17, "optB88-vdW": 2.87, "RPBE": 3.34, "range": "0.50 eV, 16% of their mean size (0.33 eV without RPBE)", "signs": "agree"}, "in_rev-vdW-DF2": {"bonded": "C to 1 Ni and 1 Si; Si to 1 Ni and 2 Si", "bonds_to_the_slab_Å": {"C1–Si(s)": [1.76], "C1–Ni(s)": [2.09], "Si2–Si(s)": [2.56, 2.56], "Si2–Ni(s)": [2.59]}, "own_bonds_Å": {"C1–Si2": 1.76}, "bader_charge_e": -0.96, "bader_charges_e": {"C1": -1.89, "Si2": 0.93}, "work_function_eV": {"clean": 4.74, "with_it": 4.78}, "d_band_centre_of_the_bonded_atoms_when_clean_eV": -2.67, "largest_move_of_a_slab_atom_Å": 0.16, "wavenumbers_cm-1": "145 182 213 268 413 1035", "poses_and_their_eV_above_it_on_the_structures_mesh": [["C to 1 Ni and 1 Si; Si to 1 Ni and 2 Si", 0.0], ["C to 1 Ni and 2 Si; Si to 1 Ni and 2 Si", 0.11]], "structure_Å": "C1 0.00 0.00 1.12; Si2 1.44 0.82 1.72; Ni(s) 0.80 0.46 -0.76; Si(s) -1.25 -0.72 0.09; Si(s) 2.75 -0.64 0.08; Si(s) 0.83 2.70 0.08"}, "run_times": ["a search for a fragment's poses with the learned potential PET-MAD (110 atoms): 306 s on 16 vCPUs (Intel Xeon).", "relaxations with a learned potential, and not DFT (110 atoms): 8 s on one shared H100.", "rev-vdW-DF2 relaxation of a slab, 3 runs (108 to 110 atoms): 33 to 116 s each on 16 vCPUs (AMD EPYC, Intel Xeon).", "rev-vdW-DF2 single point on a slab, with a search for lower electronic states, 3 runs (108 to 110 atoms): 17 to 613 s each on 16 vCPUs (AMD EPYC, Intel Xeon).", "r²SCAN+rVV10 single point on a slab, with a search for lower electronic states, 2 runs (108 to 110 atoms): 141 to 235 s each on 16 vCPUs (AMD EPYC, Intel Xeon).", "optB88-vdW single point on a slab, with a search for lower electronic states, 2 runs (108 to 110 atoms): 29 to 53 s each on 16 vCPUs (AMD EPYC).", "RPBE single point on a slab, with a search for lower electronic states, 2 runs (108 to 110 atoms): 36 to 49 s each on 16 vCPUs (AMD EPYC, Intel Xeon).", "rev-vdW-DF2 force constants of an adsorbate by finite differences in the DFT code (110 atoms): 301 s on 16 vCPUs (AMD EPYC)."]}